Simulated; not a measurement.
{"step": "Rh(C2H4)2(acac)* → Rh(C2H4)(acac)* + C2H4*", "covered_by": "NH*, 14 in the cell, or 7.9 a nm²", "abbreviations": {"acac": "acetylacetonate, C5H7O2"}, "face": "Rh(211)", "about": "Part of a network of reactions for the thermal atomic layer deposition of Rh on itself. The slab was cut from the crystal at rev-vdW-DF2's lattice (a = 3.811 Å), and is 8.4 Å thick, with its lowest 50% of atoms held. It has (111) terraces three atoms wide, between (100) steps. In rev-vdW-DF2's tests of this slab with Cl, CO and an adatom, a finer k-mesh than the energies' moved an energy of adsorption by up to 0.02 eV (1.3%), a wider cell (where the site was the same) by 0.006 eV (0.4%), and more held layers by 0.03 eV (1.7%), where the percentages are of those energies' mean size. The clean slab has no moment in rev-vdW-DF2, but r²SCAN+rVV10 has a magnetic state that is 2 meV an atom lower, which isn't used.", "method": "Plane-wave PAW DFT in our DFT code. rev-vdW-DF2 made the structures and vibrations, from starts that learned potentials proposed, and r²SCAN+rVV10, optB88-vdW and RPBE are single points on those structures. optB88-vdW is close kin to rev-vdW-DF2, so their agreement shows little. RPBE has no dispersion, so it binds large fragments too weakly, to the slab and to each other. A star marks what is adsorbed. Energies are electronic, with no zero-point energy unless they say so. PET-MAD ran with D3 dispersion. The slab is Rh120, with its lowest 60 atoms held, in a cell of 1.78 nm² by 27.5 Å, with a dipole correction. Its k-mesh is 2×2 shifted for structures and 2×2 shifted for energies, which are extrapolated from a Gaussian smearing of 0.2 eV. Each energy had a search for lower electronic states. rev-vdW-DF2's also tested for a magnet, and the other methods have spin only where it found one. In a bond or a structure the slab's atoms are marked (s) and the layer's (l), and z is from the slab's highest atom under the layer alone. Atoms count as bonded within 1.22 times the sum of their covalent radii plus 0.1 Å, and hollows of different stacking aren't told apart. Wavenumbers are with the slab held still, so by the reduced mass the stretch of a bond to one of its atoms is too low, by up to about half where that atom is much the lighter. The layer is held still too, so the stretch of a heavy atom's bond to one of its light atoms can be several times too low. The layer's copies are spectators, and whatever the equation names is added to them. Every structure has that same count, which stay whole on the slab but are arranged anew, and its energy is taken against the layer alone, as its own search arranged it, which needn't be the lowest way. What is added can squeeze the spectators into the rest of a small cell, which can cost more than on a wide face at this coverage. Only a metal atom that is added, bare or in a complex, may bond to spectators, and not if one of its ligands is their like. Any other bond to one counts as another species, and so as another step. Whether such a layer would form, or last at a process's temperature, isn't tested here. Each reactant and product is at its lowest found, in a cell of its own with the whole layer. But Rh(C2H4)2(acac)* was sought by landing the free molecule, so a lower form may lie behind a barrier. A path may pass through such a form, and the values still count from the given one.", "the_layer_alone_in_rev-vdW-DF2": {"copies_by_their_bonds": {"N to 3 Rh": 10, "N to 4 Rh": 4}}, "search": "The learned potential PET-MAD began 32 scans, tried tops in 160 further arrangements of the spectators, and refined the lowest. DFT tried 3 of its lowest paths, and a lower one may exist. Moves between sites, of the spectators too, are taken to be faster than the step.", "known_errors": ["Against 15 barriers of small molecules on Ru, Rh, Ir and NiAl, derived from measurements (three are those of functionals that match molecular beams, one of them RPBE), the mean absolute error was 0.41 eV (46% of the mean size) in rev-vdW-DF2, 0.50 (55%) in r²SCAN+rVV10, 0.35 (39%) in optB88-vdW and 0.16 (18%) in RPBE. On average rev-vdW-DF2 put the 7 from the gas 0.56 eV (77%) too low, the 5 splittings on the surface 0.29 eV (31%) too low and the 3 recombinations 0.28 eV (22%) too high. In rev-vdW-DF2, 29 differences between them of over 0.2 eV (0.87 on average) were 58% off, and 86% had the right sign. So rev-vdW-DF2 missed our pass mark (0.2 eV and 25%, with differences under 50% off and 85% right in sign). RPBE met it. Trends between faces are barely tested. No measured case had a halogen, a precursor or a large ligand, or was on Mo or a silicide.", "In all 26 whole reactions that were checked against tabulated enthalpies (of metal halides, carbonyls and RuO₄), all four methods put the way from the gaseous precursor to the film too far uphill, by a mean 1.6 to 1.9 eV a molecule (47% to 57% of the mean size). Their spread doesn't show this error, and how it's shared among the steps is unknown.", "That check is of clean faces. Among spectators only two values were checked, water's binding among O on Ru and CO's barrier to burning among O on Rh (with 0.44 of a layer, against the measured 0.5), and the mean absolute error was 0.18 eV (20% of the mean size) in rev-vdW-DF2, 0.33 (37%) in r²SCAN+rVV10, 0.18 (21%) in optB88-vdW and 0.27 (30%) in RPBE. These are too few for a pass.", "A lower arrangement may exist. A fragment that is no step's reactant has seldom had such a start.", "Of 161 random states and tops on covered faces, a search twice as long from another seed found one lower by over 0.1 eV for 29 (18%), by 1.12 eV at most, and only a higher one for 25. It found one for 1 of the 2 that had none.", "In 14 random cases with no spin in the narrower cells, VASP's r²SCAN+rVV10 gave the saddles' heights over their two ends within 0.008 eV of this program's on average (1.0% of their mean size), and 0.04 eV at worst."], "outcome": "The top is a saddle that was converged on DFT's forces, with a negative curvature along its mode. DFT relaxations from its two sides gave the structures before and after it. Those could stop at 0.05 eV/Å, so either may be a shelf and no true minimum.", "top_above_the_reactants_eV": {"covered": {"rev-vdW-DF2": 1.81, "r²SCAN+rVV10": 1.9, "optB88-vdW": 1.69, "RPBE": 1.75, "range": "0.21 eV, 12% of their mean size (0.21 eV without RPBE)"}, "clean": {"r²SCAN+rVV10": 0.37, "optB88-vdW": 0.3, "RPBE": 0.38}}, "top_above_the_free_molecule_eV": {"covered": {"rev-vdW-DF2": 0.56, "r²SCAN+rVV10": 0.34, "optB88-vdW": 0.23, "RPBE": 2.24, "range": "2.01 eV, 239% of their mean size (0.33 eV without RPBE)", "signs": "agree"}, "clean": {"r²SCAN+rVV10": -3.01, "optB88-vdW": -2.46, "RPBE": 0.35}}, "rise_of_the_top_from_the_clean_face_eV": {"r²SCAN+rVV10": 3.34, "optB88-vdW": 2.69, "RPBE": 1.9, "signs": "agree"}, "rates": {"about": "By transition-state theory, at kT/h over the highest in free energy of the top and the two sides, with no tunnelling, diffusion or count of equivalent paths. Where two fragments meet, a constant is per site, and is to be multiplied by both coverages. The adsorbate's atoms vibrate harmonically on a rigid slab, with imaginary modes and those under 50 cm⁻¹ raised to that, which understates the entropy of what is loosely bound. They leave out the layer's own vibrations and the entropy of its arrangements. The products apart have no energy here, so no rise to them is counted.", "°C": [200, 300, 400], "forward": {"rev-vdW-DF2_zero_point_change_to_the_top_eV": -0.09, "rev-vdW-DF2_prefactor_over_the_top_at_300_°C_per_s": "9.3e+13", "log10_rate_constant_per_s": {"rev-vdW-DF2": [-4.4, -1.1, 1.2], "r²SCAN+rVV10": [-5.4, -1.9, 0.5], "optB88-vdW": [-3.1, 0.0, 2.1], "RPBE": [-3.8, -0.6, 1.7], "range": [2.3, 1.9, 1.6], "range_without_RPBE": [2.3, 1.9, 1.6]}}, "from_the_gas": {"about": "Of an ideal gas that is trapped at every collision, and then either leaves or takes this step, on 15 sites a nm². It assumes a free way to where the path begins, which may be a ready hole in the layer, so the real chance may be orders of magnitude lower.", "collisions_per_site_and_s_at_10_Pa": [5000.0, 4600.0, 4200.0], "log10_chance_per_collision_if_the_way_in_is_free": {"rev-vdW-DF2": [-10.1, -8.9, -8.1], "r²SCAN+rVV10": [-7.7, -7.0, -6.4], "optB88-vdW": [-6.6, -6.0, -5.6], "RPBE": [-28.0, -23.7, -20.7], "range": [21.4, 17.7, 15.1], "range_without_RPBE": [3.5, 2.9, 2.5]}}}, "in_rev-vdW-DF2": {"apart": {"Rh(C2H4)2(acac)*": "it lies clear of the slab"}, "along_the_path": {"before": {"eV_against_the_top_on_the_structures_mesh": -1.61, "parting_Rh1–C8_Å": 2.12, "bonded": "it lies clear of the slab"}, "top": {"eV_against_the_top_on_the_structures_mesh": 0.0, "parting_Rh1–C8_Å": 3.09, "bonded": "Rh to 2 Rh"}, "after": {"eV_against_the_top_on_the_structures_mesh": -0.68, "parting_Rh1–C8_Å": 4.74, "bonded": "Rh to 3 Rh"}}, "at_the_top": {"bonds_to_the_slab_Å": {"Rh1–Rh(s)": [2.82, 2.94]}, "own_bonds_Å": {"Rh1–C2": 2.1, "Rh1–C5": 2.08, "C2–C5": 1.43, "C8–C11": 1.34, "C14–C18": 1.51, "Rh1–O19": 2.01, "C18–O19": 1.3, "C18–C20": 1.39, "C20–C22": 1.42, "C22–C23": 1.51, "Rh1–O27": 2.18, "C22–O27": 1.27}, "bader_charge_e": -0.2, "bader_charges_e": {"Rh1": 0.61, "C2": -0.11, "C5": -0.09, "C8": -0.06, "C11": -0.07, "C14": 0.02, "C18": 0.68, "O19": -1.04, "C20": -0.06, "C22": 0.81, "C23": 0.0, "O27": -1.11}, "work_function_eV": {"the_layer_alone": 3.48, "with_it": 3.54}, "wavenumbers_cm-1": "81i 29 35 39 59 70 75 82 90 97 99 108 133 145 159 162 175 179 204 228 262 278 280 398 410 417 474 527 575 632 661 710 765 795 800 847 906 919 921 932 940 948 991 998 1008 1012 1017 1159 1182 1196 1204 1232 1324 1326 1348 1392 1403 1410 1411 1419 1424 1445 1456 1492 1543 1598 2937 2940 2967 2996 2999 3004 3010 3040 3044 3046 3049 3082 3094 3097 3136", "to_the_nearest_spectators_Å": ["H3–H(l) 1.74", "H24–H(l) 1.99", "H10–H(l) 2.00"]}}, "notes": ["Rh(C2H4)2(acac)* is bound differently on the clean face (Rh to 2 Rh; C to 1 Rh (×3); H to 1 Rh; O to 1 Rh (×2)), so the two faces' values are of unlike states.", "In RPBE the reactant lies above the free molecule at this structure, so barriers and rates from that state mean little there."], "run_times": ["a search for a fragment's layers with the learned potential PET-MAD (200 atoms): 6,459 s on 16 vCPUs (Intel Xeon).", "anneals by molecular dynamics, and relaxations with a learned potential, and not DFT (148 atoms): 104 s on one shared H100.", "relaxations with a learned potential, and not DFT (148 atoms): 1 s on one shared H100.", "rev-vdW-DF2 relaxation of a slab in our DFT code, 4 runs (148 atoms): 178 to 219 s each on 16 vCPUs (AMD EPYC).", "rev-vdW-DF2 single point on a slab in our DFT code, with a search for lower electronic states, 4 runs (148 to 175 atoms): 104 to 1,891 s each on 16 vCPUs (AMD EPYC, Intel Xeon).", "a search for a fragment's poses with the learned potential PET-MAD (147 atoms): 2,095 s on 16 vCPUs (AMD EPYC).", "a search for a step's saddles with the learned potential PET-MAD, 2 runs (147 to 175 atoms): 4,676 to 9,303 s each on 16 vCPUs (Intel Xeon).", "a search for a fragment's poses among spectators with the learned potential PET-MAD (175 atoms): 3,160 s on 16 vCPUs (Intel Xeon).", "rev-vdW-DF2 search for a saddle and its ends in our DFT code, with the learned potential PET-MAD choosing the steps (175 atoms): 12,128 s on 16 vCPUs (Intel Xeon).", "r²SCAN+rVV10 single point on a slab in our DFT code, with a search for lower electronic states, 2 runs (148 to 175 atoms): 378 to 697 s each on 16 vCPUs (Intel Xeon).", "optB88-vdW single point on a slab in our DFT code, with a search for lower electronic states, 2 runs (148 to 175 atoms): 132 to 341 s each on 16 vCPUs (Intel Xeon).", "RPBE single point on a slab in our DFT code, with a search for lower electronic states, 2 runs (148 to 175 atoms): 94 to 120 s each on 16 vCPUs (AMD EPYC, Intel Xeon).", "rev-vdW-DF2 force constants of an adsorbate by finite differences in our DFT code, 5 runs (175 atoms): 2,247 to 3,589 s each on 16 vCPUs (AMD EPYC, Intel Xeon)."]}